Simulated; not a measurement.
{"formula": "Ba3DyRu2O9", "space_group": "P6_3/mmc", "property": "phonon spectrum", "method": {"name": "harmonic phonons by finite displacements in r²SCAN", "program": "Our DFT code for the forces and phonopy 4.13 for the interpolation, with our own scripts for the force constants and sums", "known_error": "In our tests of r²SCAN on magnetic insulators, mostly with a U, the highest optical frequency at Γ, without any longitudinal shift, was typically 1% from the measured one and at worst 35% (17 crystals), and the entropy, which lacks the spins' part, up to 22% too low (4)."}, "notes": ["The force constants are from frozen waves at 4 distinct wavevectors, on a superlattice that is at least 11 Å across.", "The LO–TO splitting is from Born charges and ε∞ found by perturbation theory in our DFT code with PBEsol+U, on the crystal as relaxed in PBEsol+U, with a U of 3.5 eV on Ru, so the longitudinal modes and the highest frequency are less sure than the rest.", "The sums over the modes are given whether or not the crystal survives to each temperature, and leave out anharmonicity, thermal expansion and the spins' part.", "The sums also lack the part of the 4f electrons that are held in the core.", "An instability between the calculated wavevectors could be missed, as could a weak one to a uniform strain.", "The Debye temperature is that of a Debye spectrum with the same mean frequency, and can lie far from the usual one, which rests on the sound waves.", "The dispersion's lines are in the reciprocal axes of the conventional cell, and run from Γ up to the wave that doubles the primitive cell. A point with * is interpolated, which is least sure for the lowest branches, and can make a real mode imaginary. At ζ = 0 the longitudinal modes have their shift for that direction.", "Our tests of these vibrations against measurement had no crystal with a partly filled 4f shell in the core.", "The remaining notes are on the crystal's structure and ground state.", "Dy is calculated as trivalent, with its 4f electrons held in the core, so their moment and levels are left out. Its PAW file is pslibrary's, regenerated with an added f projector that was set by agreement with VASP.", "r²SCAN can choose the wrong magnetic order, or give one to a crystal that really has none."], "caution": "The crystal's structure or ground state is in some doubt; see the notes after the results.", "structure": {"cell": {"a": 5.911, "c": 14.463}, "sites": [["Ba", "2b", 0, 0, 0.25], ["Ba", "4f", "1/3", "2/3", 0.0982], ["Dy", "2a", 0, 0, 0], ["Ru", "4f", "1/3", "2/3", 0.6617], ["O", "6h", 0.5111, 0.0222, 0.25], ["O", "12k", 0.1758, 0.3516, 0.5886]], "relaxed_in": "r²SCAN", "starting_structure": "a measured one from the Crystallography Open Database"}, "values": {"has_imaginary_modes": false, "highest_frequency_cm-1": 797, "optical_frequencies_at_gamma_cm-1": [52, 54, 54, 63, 63, 65, 71, 74, 74, 81, 86, 91, 91, 102, 102, 102, 102, 103, 103, 108, 108, 109, 109, 114, 127, 127, 142, 147, 150, 169, 169, 176, 176, 181, 181, 186, 188, 199, 199, 238, 249, 255, 255, 256, 256, 280, 280, 286, 286, 287, 297, 319, 319, 325, 326, 326, 350, 350, 350, 350, 358, 393, 400, 400, 400, 400, 402, 461, 502, 519, 519, 520, 520, 585, 585, 593, 594, 604, 604, 606, 606, 623, 623, 635, 728, 791, 797], "frequencies_at_zone_boundary_cm-1": {"A": [31, 31, 31, 31, 57, 57, 70, 70, 70, 70, 79, 79, 82, 82, 90, 90, 99, 99, 99, 99, 101, 101, 101, 101, 117, 117, 117, 117, 119, 119, 170, 170, 172, 172, 172, 172, 193, 193, 193, 193, 195, 195, 244, 244, 255, 255, 255, 255, 283, 283, 283, 283, 293, 293, 323, 323, 323, 323, 350, 350, 350, 350, 356, 356, 398, 398, 400, 400, 400, 400, 500, 500, 520, 520, 520, 520, 591, 591, 591, 591, 594, 594, 618, 618, 618, 618, 722, 722, 794, 794], "M": [56, 61, 63, 65, 70, 73, 79, 84, 86, 87, 87, 87, 87, 90, 93, 100, 101, 104, 105, 109, 109, 120, 123, 126, 126, 137, 141, 148, 157, 157, 165, 176, 178, 181, 182, 182, 190, 196, 204, 210, 215, 228, 249, 255, 256, 257, 260, 267, 267, 276, 283, 284, 303, 305, 309, 314, 323, 330, 337, 337, 348, 357, 374, 384, 388, 393, 400, 400, 410, 424, 445, 456, 520, 520, 543, 545, 582, 582, 584, 589, 602, 605, 615, 625, 634, 649, 722, 723, 762, 779], "L": [59, 59, 64, 64, 72, 72, 82, 82, 85, 85, 86, 86, 91, 91, 95, 95, 99, 99, 108, 108, 114, 114, 123, 123, 137, 137, 151, 151, 159, 159, 169, 169, 172, 172, 181, 181, 183, 183, 219, 219, 227, 227, 244, 244, 249, 249, 271, 271, 275, 275, 282, 282, 307, 307, 310, 310, 324, 324, 337, 337, 356, 356, 377, 377, 389, 389, 400, 400, 418, 418, 452, 452, 520, 520, 545, 545, 582, 582, 588, 588, 602, 602, 619, 619, 642, 642, 721, 721, 772, 772]}, "dispersion_cm-1": {"(ζ, 0, 0)": {"ζ = 0": [0, 0, 0, 52, 54, 54, 63, 63, 65, 71, 74, 74, 81, 87, 91, 93, 102, 102, 102, 102, 103, 103, 108, 108, 109, 114, 127, 127, 129, 142, 147, 150, 169, 169, 176, 181, 181, 186, 188, 190, 199, 229, 238, 249, 255, 255, 256, 256, 280, 286, 286, 287, 297, 297, 319, 319, 325, 326, 326, 350, 350, 350, 358, 358, 393, 399, 399, 400, 400, 402, 461, 502, 519, 520, 520, 542, 585, 585, 593, 594, 604, 606, 606, 623, 623, 635, 704, 728, 791, 797], "ζ = 1/4*": [44, 46, 55, 66, 68, 69, 71, 73, 83, 85, 86, 87, 90, 93, 96, 97, 98, 101, 101, 105, 106, 107, 107, 111, 121, 122, 126, 138, 142, 147, 157, 158, 173, 173, 182, 188, 190, 192, 197, 201, 204, 218, 249, 255, 255, 262, 263, 264, 268, 274, 277, 283, 297, 308, 311, 314, 322, 327, 344, 344, 349, 354, 365, 371, 389, 399, 399, 401, 405, 408, 453, 481, 519, 521, 533, 543, 583, 588, 589, 593, 603, 605, 610, 616, 624, 645, 710, 726, 777, 790], "ζ = 1/2": [56, 61, 63, 65, 70, 73, 79, 84, 86, 87, 87, 87, 87, 90, 93, 100, 101, 104, 105, 109, 109, 120, 123, 126, 126, 137, 141, 148, 157, 157, 165, 176, 178, 181, 182, 182, 190, 196, 204, 210, 215, 228, 249, 255, 256, 257, 260, 267, 267, 276, 283, 284, 303, 305, 309, 314, 323, 330, 337, 337, 348, 357, 374, 384, 388, 393, 400, 400, 410, 424, 445, 456, 520, 520, 543, 545, 582, 582, 584, 589, 602, 605, 615, 625, 634, 649, 722, 723, 762, 779]}, "(ζ, ζ, 0)": {"ζ = 0": [0, 0, 0, 52, 54, 54, 63, 63, 65, 71, 74, 74, 81, 87, 91, 93, 102, 102, 102, 102, 103, 103, 108, 108, 109, 114, 127, 127, 129, 142, 147, 150, 169, 169, 176, 181, 181, 186, 188, 190, 199, 229, 238, 249, 255, 255, 256, 256, 280, 286, 286, 287, 297, 297, 319, 319, 325, 326, 326, 350, 350, 350, 358, 358, 393, 399, 399, 400, 400, 402, 461, 502, 519, 520, 520, 542, 585, 585, 593, 594, 604, 606, 606, 623, 623, 635, 704, 728, 791, 797], "ζ = 1/3*": [60, 60, 62, 62, 68, 68, 81, 86, 86, 87, 87, 90, 96, 96, 98, 103, 103, 105, 105, 109, 113, 121, 139, 139, 144, 144, 147, 147, 155, 163, 164, 164, 167, 171, 171, 171, 200, 202, 202, 227, 227, 230, 244, 247, 247, 256, 256, 268, 271, 287, 287, 288, 306, 307, 307, 312, 324, 324, 339, 339, 354, 354, 382, 382, 382, 384, 398, 405, 420, 420, 443, 443, 523, 524, 543, 543, 585, 585, 589, 592, 592, 611, 611, 617, 646, 646, 726, 726, 756, 772], "ζ = 1/2": [56, 61, 63, 65, 70, 73, 79, 84, 86, 87, 87, 87, 87, 90, 93, 100, 101, 104, 105, 109, 109, 120, 123, 126, 126, 137, 141, 148, 157, 157, 165, 176, 178, 181, 182, 182, 190, 196, 204, 210, 215, 228, 249, 255, 256, 257, 260, 267, 267, 276, 283, 284, 303, 305, 309, 314, 323, 330, 337, 337, 348, 357, 374, 384, 388, 393, 400, 400, 410, 424, 445, 456, 520, 520, 543, 545, 582, 582, 584, 589, 602, 605, 615, 625, 634, 649, 722, 723, 762, 779]}, "(0, 0, ζ)": {"ζ = 0": [0, 0, 0, 52, 54, 54, 63, 63, 65, 74, 74, 81, 82, 87, 91, 91, 102, 102, 102, 102, 103, 103, 108, 109, 109, 114, 115, 127, 127, 142, 147, 150, 169, 169, 176, 176, 181, 181, 188, 199, 199, 217, 238, 249, 255, 255, 256, 256, 280, 280, 286, 286, 287, 297, 319, 319, 326, 326, 350, 350, 350, 350, 352, 358, 393, 399, 399, 400, 400, 402, 477, 502, 519, 519, 520, 520, 585, 585, 593, 594, 604, 604, 606, 606, 623, 623, 728, 750, 791, 797], "ζ = 1/4*": [15, 15, 32, 46, 46, 60, 64, 67, 67, 73, 73, 81, 84, 85, 94, 94, 100, 101, 101, 101, 101, 103, 103, 104, 111, 111, 116, 124, 124, 127, 153, 169, 169, 173, 175, 175, 183, 185, 185, 198, 198, 211, 240, 247, 255, 255, 256, 256, 281, 281, 285, 285, 289, 296, 320, 320, 325, 325, 350, 350, 350, 350, 354, 357, 394, 400, 400, 400, 400, 401, 487, 504, 519, 519, 520, 520, 587, 587, 593, 594, 597, 597, 612, 612, 622, 622, 723, 738, 792, 796], "ζ = 1/2": [31, 31, 31, 31, 57, 57, 70, 70, 70, 70, 79, 79, 82, 82, 90, 90, 99, 99, 99, 99, 101, 101, 101, 101, 117, 117, 117, 117, 119, 119, 170, 170, 172, 172, 172, 172, 193, 193, 193, 193, 195, 195, 244, 244, 255, 255, 255, 255, 283, 283, 283, 283, 293, 293, 323, 323, 323, 323, 350, 350, 350, 350, 356, 356, 398, 398, 400, 400, 400, 400, 500, 500, 520, 520, 520, 520, 591, 591, 591, 591, 594, 594, 618, 618, 618, 618, 722, 722, 794, 794]}}, "density_of_states": {"bin_width_cm-1": 40, "percent_of_modes": [0, 8, 17, 8, 9, 4, 9, 7, 7, 5, 4, 2, 1, 4, 5, 5, 1, 1, 2, 2]}, "mean_frequency_cm-1": 293, "mean_frequency_by_element_cm-1": {"Ba": 90, "Dy": 153, "Ru": 268, "O": 382}, "debye_temperature_of_the_mean_frequency_K": 562, "widest_gap_cm-1": 55, "branch_groups": [{"branches": 70, "range_cm-1": [0, 424], "kinetic_energy_percent": {"O": 51, "Ba": 26, "Ru": 15}}, {"branches": 2, "range_cm-1": [438, 504], "kinetic_energy_percent": {"O": 82, "Ru": 17}}, {"branches": 4, "range_cm-1": [519, 545], "kinetic_energy_percent": {"O": 86, "Ru": 14}}, {"branches": 10, "range_cm-1": [581, 649], "kinetic_energy_percent": {"O": 94}}, {"branches": 2, "range_cm-1": [704, 750], "kinetic_energy_percent": {"O": 95}}, {"branches": 2, "range_cm-1": [756, 797], "kinetic_energy_percent": {"O": 95}}], "zero_point_energy_meV_per_atom": 54.5, "vibrational_free_energy_meV_per_atom": {"50 K": 54, "100 K": 51, "200 K": 38, "298 K": 16, "600 K": -89, "1000 K": -286}, "vibrational_entropy_J_per_K_mol_atoms": {"50 K": 2.5, "100 K": 7.9, "200 K": 17.6, "298 K": 25.2, "600 K": 40.8, "1000 K": 53.1}, "isochoric_heat_capacity_J_per_K_mol_atoms": {"50 K": 5.1, "100 K": 10.7, "200 K": 17.3, "298 K": 20.5, "600 K": 23.6, "1000 K": 24.4}, "isochoric_specific_heat_at_298_K_J_per_g_K": 0.333, "mean_on_site_force_constant_N_per_m": {"Ba": 76, "Dy": 265, "Ru": 562, "O": 170}, "rms_displacement_along_one_axis_at_298_K_Å": {"Ba": 0.092, "Dy": 0.061, "Ru": 0.058, "O": 0.097}, "rms_displacement_along_one_axis_at_0_K_Å": {"Ba": 0.039, "Dy": 0.029, "Ru": 0.03, "O": 0.061}, "rms_displacement_by_axis_at_298_K_Å": {"Ba": {"c": 0.101, "perpendicular to c": 0.088}, "Dy": {"c": 0.058, "perpendicular to c": 0.062}, "Ru": {"c": 0.057, "perpendicular to c": 0.058}, "O": {"c": 0.095, "perpendicular to c": 0.098}}}, "ground_state": {"method": "r²SCAN", "program": "our DFT code", "energy_above_hull_meV_per_atom": 0, "magnetic_order_without_4f_moments": "antiferromagnetic"}, "notes_on_the_results": {"notes": ["The optical frequencies at Γ are without the shift of the longitudinal modes, which takes none above the highest.", "The zone's boundary is listed only where a wave doubles the cell. The softest mode there has 43% of its kinetic energy on Ba, 19% on Dy, 19% on Ru and 19% on O, and moves the atoms mostly perpendicular to c. O moves furthest.", "The forces are those of its calculated antiferromagnetic order at 0 K.", "The remaining notes are on the crystal's structure and ground state.", "Without a U, the gap in r²SCAN of a compound with moments on an open d shell can be several times too narrow.", "The ground state leaves out spin–orbit coupling, which is strong on Ru, and can change or remove the moments, and with them the order and any gap."]}, "run_times": {"this_property": ["Our DFT code, r²SCAN single point, 50 runs (spin-polarised): from 62 s (30 atoms, 192 k-points) to 6.3 min (60 atoms, 96 k-points) on 16 vCPUs (AMD EPYC), summing to 3.3 h.", "Our DFT code, PBEsol+U single point (30 atoms, 32 k-points, spin-polarised): 43 s on 4 vCPUs (AMD EPYC).", "Our DFT code, PBEsol+U single point, 2 runs (30 atoms, spin-polarised): 33 s (147 k-points) and 48 s (192 k-points) on 16 vCPUs (AMD EPYC).", "Our DFT code, PBEsol+U relaxation (30 atoms, 50 k-points, spin-polarised, 7 steps): 1.8 min on 16 vCPUs (AMD EPYC).", "Our DFT code, PBEsol+U single point with band energies, 3 runs (30 atoms, 147 k-points, spin-polarised): from 48 s (bands at 10 k-points) to 84 s (bands at 47 k-points) on 16 vCPUs (AMD EPYC), summing to 3.2 min.", "Our DFT code, PBEsol+U DFPT permittivity and Born charges with their ground state (30 atoms, 81 k-points, 384-point k-mesh for the field's response in a reduced basis, spin-polarised): 7.2 min on 32 vCPUs (AMD EPYC).", "phonopy, phonon spectrum and thermal properties from given force constants (30 atoms): 6 s on 4 vCPUs (AMD EPYC).", "phonopy, phonon density of states from given force constants (30 atoms): 3 s on 4 vCPUs (AMD EPYC).", "phonopy, phonon dispersion from given force constants (30 atoms): 1 s on 4 vCPUs (AMD EPYC).", "Together these used 59 vCPU-hours."]}}